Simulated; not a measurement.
{"formula": "SbO2F", "space_group": "C2/c", "property": "dielectric response", "method": {"name": "r²SCAN perturbation theory, at 0 K", "program": "dft", "known_error": "In our tests against measurements, in r²SCAN, electronic permittivities of main-group and closed-shell compounds were typically 4% too high (65 crystals), and static ones under 20 were 4% off (85, mostly measured at room temperature)."}, "notes": ["The indices and the reflectance, at normal incidence, hold well below the gap and above the vibrations, and the polarisability is by Clausius and Mossotti's relation. A single permittivity is a mean over directions, and the single index and the reflectance follow from the mean electronic permittivity. The principal indices are listed lowest first, and the birefringence is their spread.", "Tensors have x along a and y in the plane of a and b, and a Born tensor is that of the atom at its site's listed position, with a row for each direction of the field.", "The listed frequencies are harmonic, at Γ and transverse, with each degenerate set given once. Stability away from Γ wasn't calculated.", "The values leave out spin–orbit coupling.", "The remaining notes are on the crystal's structure and ground state.", "The gap in r²SCAN is typically 20 to 30% too narrow, by our tests."], "caution": "The crystal's structure or ground state is in some doubt; see the notes after the results.", "values": {"static_permittivity": 10.7, "electronic_permittivity": 3.64, "ionic_permittivity": 7.06, "refractive_index": 1.91, "principal_refractive_indices": [1.751, 1.932, 2.028], "birefringence": 0.277, "reflectance_below_the_gap": 0.097, "electronic_polarisability_Å3_per_formula_unit": 5.62, "static_permittivity_tensor": [[10.8, 0, 2.4], [0, 9.29, 0], [2.4, 0, 12.0]], "electronic_permittivity_tensor": [[3.35, 0, -0.47], [0, 3.73, 0], [-0.47, 0, 3.83]], "born_charges_e": [{"site": "Sb", "mean": 4.96, "tensor": [[4.58, -1.01, -0.25], [1.12, 5.07, -0.31], [-0.16, 0.53, 5.22]]}, {"site": "O", "mean": -1.75, "tensor": [[-1.28, -0.37, 0.56], [-0.39, -2.09, 0.73], [0.53, 0.72, -1.89]]}, {"site": "F", "mean": -1.45, "tensor": [[-2.01, 0, -0.86], [0, -0.9, 0], [-0.89, 0, -1.43]]}], "infrared_active_frequencies_cm-1": [175, 190, 199, 215, 265, 275, 313, 395, 434, 464, 802, 808], "permittivity_that_each_adds": [0.46, 1.66, 1.57, 0.37, 0.8, 0.32, 0.27, 0.74, 0.16, 0.12, 0.32, 0.28], "other_optical_frequencies_cm-1": [184, 210, 293, 336, 373, 401, 475, 619, 860], "highest_polar_longitudinal_frequency_cm-1": 905}, "structure": {"cell": {"a": 9.114, "b": 4.899, "c": 5.252, "beta": 120.86}, "sites": [["Sb", "4c", 0.25, 0.25, 0], ["O", "8f", 0.1867, 0.0707, 0.2545], ["F", "4e", 0, 0.6145, 0.25]], "relaxed_in": "r²SCAN", "starting_structure": "a calculated one from the Materials Project"}, "ground_state": {"method": "r²SCAN", "program": "dft", "energy_above_hull_meV_per_atom": 40, "magnetic_order": "none"}, "notes_on_the_results": {"notes": ["Of the 7.06 that the ions add to the mean permittivity, 1.66 comes from the vibration at 190 cm⁻¹ (kinetic energy 37% F, 32% O and 31% Sb), 1.57 from that at 199 cm⁻¹ (56% F, 26% Sb and 17% O) and 0.80 from that at 265 cm⁻¹ (54% O and 46% Sb). The lowest vibration that adds 0.1 or more is at 175 cm⁻¹ (94% O), and adds 0.46. The polar vibrations' mean frequency, weighted by what each adds and taken over inverse squares, is 229 cm⁻¹.", "The lowest optical vibration's kinetic energy is 94% O, and the highest one's 98% O.", "The structure's symmetry forbids piezoelectricity.", "The remaining notes are on the crystal's structure and ground state.", "The crystal lies 40 meV per atom above another structure of this formula, one from our own calculations in space group P2_1/c, whose strongest bonds, judged by their lengths, form layers."]}, "run_times": {"this_property": ["r²SCAN DFPT Γ-point phonons, permittivity and Born charges with their ground state (8 atoms, 144 k-points, further k-points of its own for the field's response): 23 s on 16 vCPUs (Intel Xeon)."]}}